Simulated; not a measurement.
{"formula": "Ni31Si12", "space_group": "P321", "property": "the elastic constants, and the bulk, shear and Young's moduli, in HSE06", "method": {"name": "small strains in HSE06, starting from the crystal as relaxed in HSE06", "program": "dft", "run_in": "HSE06", "as_run": ["The DFT code strained the relaxed crystal in HSE06. Its stresses are corrected for a coarse k-mesh by runs of r²SCAN. r²SCAN has next to no gap there, so a second coarse mesh checks that correction."], "in_general": "The crystal is relaxed in HSE06, with D3 dispersion if its ground state is in HSE06+D3 or has layers, chains or molecules, and strained slightly along each independent direction, in its magnetic order. Each cell's atoms are relaxed on a coarse k-mesh, and r²SCAN's change of stress on a fine one corrects for that, except in magnetic, correlated or nearly gapless insulators. The moduli are Hill's means at 0 K. The DFT code relaxes the crystal and each strained cell's atoms, and gives the stresses. Our own scripts combine them and fit the constants.", "caveats": ["Those differ slightly, which adds to the error of any difference between the runs, and can by itself fail a check."]}, "values": {"bulk_modulus_in_HSE06_in_GPa": 216, "shear_modulus_in_HSE06_in_GPa": 68, "Young's_modulus_in_HSE06_in_GPa": 184}, "structure": {"cell": {"a": 6.573, "c": 12.208}, "sites": [["Ni", "1a", 0, 0, 0], ["Ni", "2c", 0, 0, 0.4034], ["Ni", "2d", "1/3", "2/3", 0.0628], ["Ni", "2d", "1/3", "2/3", 0.5747], ["Ni", "6g", 0.0394, 0.3588, 0.1938], ["Ni", "6g", 0.0409, 0.7033, 0.6975], ["Ni", "6g", 0.0655, 0.6929, 0.904], ["Ni", "6g", 0.0842, 0.4158, 0.4056], ["Si", "2c", 0, 0, 0.209], ["Si", "2d", "1/3", "2/3", 0.2749], ["Si", "2d", "1/3", "2/3", 0.777], ["Si", "3e", 0.3511, 0, 0], ["Si", "3f", 0.6809, 0, 0.5]], "relaxed_in": "HSE06", "starting_structure": "a measured one from the Crystallography Open Database"}, "notes_on_the_results": {"notes": ["The DFT code strained the relaxed crystal in HSE06. Its stresses are corrected for a coarse k-mesh by runs of r²SCAN. r²SCAN has next to no gap there, so a second coarse mesh checks that correction.", "Elastic constants in GPa (atoms relaxed under strains of about 2%, x along a and y in the plane of a and b): C₁₁ = 318, C₁₂ = 179, C₁₃ = 165, C₃₃ = 297, C₄₄ = 64.9, C₁₄ = −3.9.", "A polycrystal, by Hill's mean: bulk modulus 216 GPa, shear modulus 67.9 GPa, Young's modulus 184 GPa, Poisson's ratio 0.36.", "With 18 k-points on the coarse mesh in place of 9, the bulk and shear moduli are 216 and 69.0 GPa, and single strains' stiffnesses move by up to 8%.", "Held at HSE06's lattice and not its own, and with its atoms relaxed, r²SCAN gives a bulk modulus of 226 GPa and a shear modulus of 76.2 GPa."], "on_the_method": {"caveats": ["With 18 k-points on the coarse mesh in place of 9, the bulk and shear moduli are 216 and 69.0 GPa, and single strains' stiffnesses move by up to 8%."]}}, "run_times": {"this_calculation": ["r²SCAN relaxation in a fixed cell for the elastic constants, 5 runs (43 atoms, 405 k-points, 5 steps): 11 to 49 min each on 16 vCPUs, summing to 2.5 h.", "HSE06 relaxation in a fixed cell for the elastic constants, 2 runs (43 atoms, 9 k-points): 9.4 min (5 steps) and 16 min (6 steps) on 32 vCPUs.", "HSE06 relaxation in a fixed cell for the elastic constants, 2 runs (43 atoms, 9 k-points): 19 min (5 steps) and 21 min (6 steps) on 16 vCPUs.", "r²SCAN single point for the elastic constants, 8 runs (43 atoms): from 29 s (9 k-points) to 46 s (18 k-points) on 4 vCPUs (AMD EPYC), summing to 5.0 min.", "r²SCAN single point for the elastic constants, 4 runs (43 atoms, 405 k-points): 6.9 to 9.9 min each on 16 vCPUs, summing to 33 min.", "HSE06 single point for the elastic constants, 4 runs (43 atoms, 18 k-points): 3.6 to 6.4 min each on 32 vCPUs, summing to 20 min.", "Together these used 84 vCPU-hours."]}}